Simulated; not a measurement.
{"formula": "ErCuS2", "space_group": "Pnma", "property": "point defect", "of": {"defect": "Mg on Cu's site"}, "method": {"name": "r²SCAN supercell at one k-point, searched from several starting structures in PBEsol, corrected for its size, and set against HSE06's band edges", "program": "VASP 6.6.1, with our DFT code for the band edges and the permittivity, and pydefect 0.10.1 for the correction"}, "notes": ["Charges from +1 to −3 were calculated, in a supercell of 64 atoms whose images lie 10.0 Å apart. There, at one mean-value k-point, away from Γ, VASP relaxed 22 defect structures with PBEsol, and then, with r²SCAN, the best at each charge that the defect held. A relaxation stops, often at its first step in the second functional, once it is predicted to gain under 4 meV more in the first or 8 meV in the second, and that gain is counted. One that runs out of steps may have up to 50 meV left. The size correction (after Kumagai and Oba) uses a static permittivity of 13.3 to 16.1 by axis.", "Aligned by the mean electrostatic potential, HSE06's valence-band top lies 0.63 eV below r²SCAN's, and its conduction-band bottom 0.10 eV above r²SCAN's, whose gap is 1.93 eV with the supercell's settings. The 4f electrons of Er are held in the core, so any band edge, level or trapping that they would bring is left out. Unless it is said below, a deep level stays put while those edges move, so its depth changes by that edge's shift.", "The remaining notes are on the crystal's structure and ground state.", "Er is calculated as trivalent, with its 4f electrons held in the core, so their moment and levels are left out. Its PAW file is pslibrary's, regenerated with an added f projector that was set by agreement with VASP.", "r²SCAN puts Cu's and Ag's filled d levels too high, so such a compound's gap is typically 0.6 to 1.1 eV too narrow, and can close."], "caution": "Some of these results are doubtful; see the notes after them.", "structure": {"cell": {"a": 13.278, "b": 3.911, "c": 6.214}, "sites": [["Er", "4c", 0.1341, 0.25, 0.0003], ["Cu", "4c", 0.4556, 0.25, 0.1215], ["S", "4c", 0.2956, 0.25, 0.2595], ["S", "4c", 0.4603, 0.25, 0.744]], "relaxed_in": "r²SCAN", "starting_structure": "a measured one from the Crystallography Open Database"}, "values": {"host_band_gap_eV": 2.66, "stable_charges": [1, 0], "transition_levels": [{"charges": "+1/0", "above_valence_band_eV": 2.61, "below_conduction_band_eV": 0.05, "kind": "shallow donor"}], "formation_energy_with_fermi_level_at_valence_band_top_eV": {"+1": -0.2, "0": 2.41}, "formation_energy_with_fermi_level_in_mid_gap_eV": 1.13, "growth_for_these_energies": {"favours_the_defect": "most", "chemical_potentials_from_elements_at_0_K_eV": {"Mg": -2.53, "Cu": 0.0}, "in_equilibrium_with": ["elemental Cu", "solid Er₂MgS₄ from the Materials Project"]}}, "ground_state": {"method": "r²SCAN", "program": "our DFT code", "energy_above_hull_meV_per_atom": 0, "magnetic_order_without_4f_moments": "none"}, "notes_on_the_results": {"notes": ["The level (+1/0) is shallow: no deeper state of its electron was found by a search that began in PBEsol, and a hydrogen-like model with a calculated band mass of 0.71 free-electron masses binds it by roughly 0.047 eV.", "At a charge of +1, it has 4 S at 2.34 to 2.46 Å and 2 Cu at 2.89 Å, where Cu had 4 S at 2.29 to 2.40 Å and 2 Cu at 2.74 Å.", "At a charge of −1 the extra electrons spread widely from each of the search's usual starting structures that settled in PBEsol, whose conduction band lies too low. A DX centre isn't ruled out.", "With the Fermi level at the valence-band top, the formation energy is 5.61 eV at a charge of −1, 8.57 eV at −2 and 11.88 eV at −3. By these runs those charges are never stable, and in a larger cell the defect may not keep them.", "With the Fermi level less than 0.20 eV above the valence-band top its energy is below zero, so it would form until it had pushed the Fermi level back.", "Only the nearest neighbours are listed, so longer bonds may be left out. HSE06 often makes so wide a gap too narrow, by a few tenths of an eV or, in the widest, by over 2 eV, so levels may lie further from one edge or both than is given, and one just inside the true gap may be missed. The edges' error also passes into the formation energies of charged states, and of those with a shallow or localised carrier."], "on_the_method": {"known_error": "Twenty donors' levels were 0.15 eV from measured ones on average, but the seven deeper than 0.1 eV were 0.4 off and the worst 1.4; formation energies were 0.5 eV off for Schottky and Frenkel pairs, nearly all in halides, and a like calculation of neutral oxygen vacancies was 0.8 eV off."}}, "run_times": {"this_property": ["Our DFT code, r²SCAN single point (16 atoms, 30 k-points): 10 s on 4 vCPUs (AMD EPYC).", "Our DFT code, HSE06 single point with band energies (16 atoms, 30 k-points, bands at 4 k-points): 2.3 min on 16 vCPUs (AMD EPYC).", "Our DFT code, r²SCAN single point with band energies (16 atoms, 64 k-points, bands at 4 k-points): 19 s on 4 vCPUs (AMD EPYC).", "Our DFT code, r²SCAN DFPT Γ-point phonons, permittivity and Born charges with their ground state (16 atoms, 48 k-points, 384-point k-mesh for the field's response in a reduced basis): 8.5 min on 16 vCPUs (AMD EPYC).", "pydefect, finite-size charge corrections, 35 runs: 1 to 3 s each on 4 vCPUs (AMD EPYC), summing to 74 s.", "Its runs, timed or not, include those on the perfect crystal, and any on an element, but not those behind its hull of competing phases."]}}